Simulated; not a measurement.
{"material": "amorphous Ge₃₂Sb₂₆Te₂₈Se₁₄", "family": "selector and phase-change alloys", "design": {"base": "Ge", "second": "Se", "second_percent": 14, "third": "Te", "third_percent": 28, "fourth": "Sb", "fourth_percent": 26}, "nominal_atomic_percent": {"Ge": 32.0, "Sb": 26.0, "Se": 14.0, "Te": 28.0}, "method": "A learned potential (a NEP) cooled 6 melts of about 100 atoms (starting temperature 1200 K) at 0.7 K/ps, under 0.3 GPa, and another, PET-MAD, annealed them. r²SCAN+rVV10 then relaxed each glass's atoms and volume at 0 K. The melts were cooled under a load, which was chosen to bring six trial glasses near their measured densities. So fast a quench leaves more disorder than a real glass has, and the composition may really crystallise or unmix. The cells were relaxed in r²SCAN+rVV10 at one k-point, without spin, first by VASP and then more tightly by our DFT code, which moved a cell's atoms by up to 0.14 Å. The density, the neighbours, the spectrum and HSE06's levels are our DFT code's, of the cells as it left them. The moduli, the formation energy and any dielectric constant are VASP's, of the cells as VASP had left them. A cell counts as relaxed if no force is over 0.15 eV/Å. A learned potential proposes how the ions follow a strain or a field, and directions in which it slides are pinned. That can leave one cell's modulus a fifth too high. The moduli are Voigt's averages, an upper bound. Neighbours are counted within 0.4 Å of the sum of their covalent radii but not across four-membered rings, and their means are over the atoms. The mean bond length averages each kind of bond's median. The formation energy is from the elements' crystals and molecules, whose runs had their own cutoff and k-meshes, with no correction. The electrons' responses are plain r²SCAN's. The spectrum is our DFT code's, of independent electrons on a 2×2×2 mesh, with the empty bands raised by HSE06's shift. Tauc's line is fitted where α is 100,000 to 400,000 per cm. The index is at 1550 nm, from that spectrum alone. The index leaves out the defects' absorption, below the Tauc gap or under 0.25 eV in r²SCAN. A nearly gapless cell's index can be a fifth from the others'. The gap between a cell's HSE06 levels is left out where its gap at Γ in r²SCAN+rVV10 is under 0.25 eV, as such a cell may have a lower state with spin. In plain r²SCAN the mean gap of the cells whose HSE06 gaps are given is 0.35 eV at Γ, but 0.14 eV on the spectrum's mesh, so a gap at Γ can overstate a cell's band gap.", "check_against_measurements": {"summary": "Against measurements on chalcogenide films and glasses, this method's mean error, and its root-mean-square error in a change, were: density 3% low and 4% (32 cases, and 1 with no value); Young's modulus 14% low and 20% (32 cases); index 7% high and 11% (18 cases); dielectric constant κ 4% high and 24% (8 cases, and 2 with no value); Tauc gap 22% low and 29% (27 cases). Over amorphous materials of all sorts, they were 1% high and 2% for 50 bond lengths, and 1% high and 13% for 53 coordination numbers. Between like materials the Tauc gap did no better than predicting no change. There were too few cases to judge dielectric constant κ. No formation energy or thermal conductivity was compared. The check didn't have our DFT code's relaxation, spectra and levels, so the errors with those are untested.", "properties": {"density": {"bar": "met", "least_change_taken_as_resolved": "10%"}, "Young's modulus": {"bar": "missed, with an error in a change of 20%, against a bar of 13% and 44% for predicting no change", "least_change_taken_as_resolved": "22%"}, "refractive index": {"bar": "missed, with an error in a change of 11%, against a bar of 3.5% and 22% for predicting no change", "least_change_taken_as_resolved": "13%"}, "mean bond length": {"bar": "missed, with an error in a change of 2.7% among films, against a bar of 2% and 22% for predicting no change", "least_change_taken_as_resolved": "4%"}, "mean coordination number": {"bar": "missed, with an error in a change of 13% (15% among films), against a bar of 10% and 69% for predicting no change", "least_change_taken_as_resolved": "17%"}}, "failed": {"Tauc gap, between like materials": "an error in a change of 29%, against a bar of 9% and 24% for predicting no change"}}, "density_g_per_cm3": {"mean": 5.545, "standard_error": 0.021, "cells": 6}, "youngs_modulus_gpa": null, "refractive_index": {"mean": 4.663, "standard_error": 0.077, "cells": 6}, "tauc_gap_ev": {"mean": 0.448, "standard_error": 0.052, "cells": 6}, "mean_coordination": {"mean": 3.0, "standard_error": 0.019, "cells": 6}, "mean_bond_length_angstrom": {"mean": 2.686, "standard_error": 0.012, "cells": 6}, "formation_energy_ev_per_atom": {"mean": 0.024, "standard_error": 0.004, "cells": 6}, "reuss_lower_bound_on_youngs_modulus_gpa": null, "neighbours": {"Ge": {"Ge": {"number": 0.885, "median_distance_angstrom": 2.521}, "Sb": {"number": 0.734, "median_distance_angstrom": 2.705}, "Se": {"number": 0.797, "median_distance_angstrom": 2.456}, "Te": {"number": 1.266, "median_distance_angstrom": 2.69}}, "Sb": {"Ge": {"number": 0.904, "median_distance_angstrom": 2.705}, "Sb": {"number": 1.051, "median_distance_angstrom": 2.897}, "Se": {"number": 0.288, "median_distance_angstrom": 2.698}, "Te": {"number": 0.968, "median_distance_angstrom": 2.871}}, "Se": {"Ge": {"number": 1.821, "median_distance_angstrom": 2.456}, "Sb": {"number": 0.536, "median_distance_angstrom": 2.698}}, "Te": {"Ge": {"number": 1.446, "median_distance_angstrom": 2.69}, "Sb": {"number": 0.899, "median_distance_angstrom": 2.871}}}, "spectrum": {"note": "Near and below the gap it includes the defect states that so fast a quench leaves. There one cell's transition can dominate, and so coarse a mesh can exaggerate it. Points that those lowest transitions dominate are left out.", "photon_energy_ev": [0.9, 1.4, 1.9, 2.4, 2.9, 3.4], "epsilon_2": [8.645, 11.754, 15.377, 17.217, 17.782, 16.887]}, "each_cells_hse06_gap_between_levels_at_gamma_ev": [0.442, 0.55, 0.72, 0.487, 0.371, null], "hse06_shift_of_the_spectrum_ev": 0.241, "each_cells_refractive_index": [4.745, 4.746, 4.639, 4.339, 4.617, 4.913], "notes_on_the_results": {"why_null": "Values of youngs_modulus_gpa and reuss_lower_bound_on_youngs_modulus_gpa that aren't known to be sound are left out.", "remarks": ["Cell 1 gave no response to a field. As VASP had left it, its gap in r²SCAN is under 0.25 eV, which is too narrow for a finite field.", "Cell 2 gave no response to a field. As VASP had left it, its gap in r²SCAN is under 0.25 eV, which is too narrow for a finite field.", "Cell 4 gave no response to a field. As VASP had left it, its gap in r²SCAN is under 0.25 eV, which is too narrow for a finite field.", "HSE06's highest filled and lowest empty levels at Γ may be a defect's.", "HSE06's shift is how much further apart it puts the six levels on each side of the gap, on average, than r²SCAN does.", "Tauc's line is fitted to the cells' mean r²SCAN spectrum of independent electrons, raised by HSE06's shift, where α is 100,000 to 400,000 cm⁻¹.", "The cells that have a spectrum have a mean density of 5.545 g/cm³.", "These cells' mean spectrum absorbs at the index's wavelength (α is about 70,000 cm⁻¹), so that figure is the real part."]}, "run_times": ["melt and quench on a learned NEP in LAMMPS, and an anneal on PET-MAD-S 1.6, 6 runs (100 atoms): 694 to 1,332 s each on 4 vCPUs (AMD EPYC, Intel Xeon).", "r²SCAN+rVV10 relaxation in our DFT code, 6 runs (100 atoms): 70 to 169 s each on 8 vCPUs (AMD EPYC).", "r²SCAN optical spectrum and HSE06 levels in our DFT code, 6 runs (100 atoms): 140 to 271 s each on 16 vCPUs (AMD EPYC, Intel Xeon)."]}